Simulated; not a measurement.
{"formula": "SrSnO3", "space_group": "Pm-3m", "property": "Seebeck coefficient against doping and temperature", "of": {"carriers": "electrons"}, "method": {"name": "Boltzmann equation at a constant relaxation time, on HSE06's bands with spin–orbit coupling, as our own script fitted them to its levels and r²SCAN's", "program": "The DFT code and BoltzTraP2 26.3.1"}, "notes": ["BoltzTraP2 interpolated the bands from 106 k-points that symmetry leaves distinct, and misses further points near the edges by about 1 meV.", "Each mass is that of one parabolic band with as many electrons and the same conductivity or Seebeck coefficient.", "While one sign of carrier conducts, the coefficient depends on how the relaxation time changes with energy, and not on its length. The second set of values has scattering in proportion to the density of states, which in doped crystals missed measurements by more, nearly always falling short, and sometimes had the wrong sign.", "The highest power factor is sought among the dopings of 10¹⁷ to 10²¹ per cm³ that give the coefficient the carriers' own sign, and leave the Fermi level within 0.5 eV of the gap.", "Doping only moves the Fermi level in the static crystal's bands, which is crude at 10²¹ per cm³. Phonon drag and polarons are left out, and whether the crystal can be so doped or so heated isn't calculated.", "The remaining notes are on the crystal's structure and ground state.", "The gap of an oxide of Zn, Cd, In or tetravalent Sn in r²SCAN is often half the real one."], "caution": "Some of these results are doubtful; see the notes after them.", "structure": {"cell": {"a": 4.06}, "sites": [["Sr", "1a", 0, 0, 0], ["Sn", "1b", 0.5, 0.5, 0.5], ["O", "3c", 0, 0.5, 0.5]], "relaxed_in": "r²SCAN", "starting_structure": "a calculated one from the Materials Project"}, "values": {"net_doping_per_cm3": [1e+18, 1e+19, 1e+20, 1e+21], "seebeck_coefficient_microvolt_per_K": {"300 K": [-306, -130, -33, null], "600 K": [-395, -206, -65, null], "900 K": [-448, -255, -95, null]}, "seebeck_coefficient_with_scattering_by_density_of_states_microvolt_per_K": {"300 K": [-258, -95, -19, null], "600 K": [-347, -162, -39, null], "900 K": [-399, -208, -60, null]}, "conductivity_over_relaxation_time_1e18_per_ohm_m_s": {"300 K": [0.12, 1.2, 11, null], "600 K": [0.12, 1.2, 11, null], "900 K": [0.11, 1.1, 11, null]}, "fermi_level_above_the_conduction_band_bottom_eV": {"300 K": [-0.02, 0.06, 0.32, null], "600 K": [-0.1, 0.03, 0.31, null], "900 K": [-0.21, -0.01, 0.3, null]}, "conductivity_mass_in_electron_masses": {"300 K": [0.23, 0.24, 0.26, null], "600 K": [0.24, 0.24, 0.26, null], "900 K": [0.25, 0.25, 0.26, null]}, "seebeck_mass_in_electron_masses": {"300 K": [0.23, 0.23, 0.24, null], "600 K": [0.23, 0.23, 0.24, null], "900 K": [0.23, 0.24, 0.24, null]}, "highest_power_factor_over_relaxation_time_1e10_W_per_m_K2_s": {"300 K": 2.0, "600 K": 5.6, "900 K": 10}, "doping_at_that_power_factor_per_cm3": {"300 K": 1e+19, "600 K": 3e+19, "900 K": 5e+19}, "seebeck_coefficient_at_that_power_factor_microvolt_per_K": {"300 K": -130, "600 K": -132, "900 K": -133}, "gap_of_these_bands_eV": 3.15}, "ground_state": {"method": "r²SCAN", "program": "dft", "energy_above_hull_meV_per_atom": 35, "magnetic_order": "none"}, "notes_on_the_results": {"notes": ["The bands are r²SCAN's, corrected by a fit to HSE06's own levels at 58 k-points. Near the edges the fit misses a point that is left out of it by about 5 meV, on average.", "The bands have a gap of 3.15 eV, against a gap of 2.20 eV in r²SCAN with spin–orbit coupling.", "Within 0.3 eV of their bottom, the conduction bands have minima at Γ (one valley).", "A null Seebeck coefficient at one doping is where the Fermi level would lie over 0.5 eV beyond the gap, which wasn't calculated.", "The remaining notes are on the crystal's structure and ground state.", "The crystal lies 35 meV per atom above another structure of this formula, a measured one (COD 9014162) in space group Pnma."], "on_the_method": {"known_error": "In our only tests with gaps over 1 eV in r²SCAN, on three oxides and TiCoSb, whose gaps reach 2.2 eV, it fell short of all 14 measured coefficients, typically by a third."}}, "run_times": {"this_property": ["r²SCAN+SOC single point with band energies, 5 runs (5 atoms, 128 k-points): from 7 s (bands at 8 k-points) to 17 s (bands at 95 k-points) on 4 vCPUs (AMD EPYC), summing to 52 s.", "Gaussian-process model of a hybrid's correction to the bands, 3 runs: 1 to 2 s each on 4 vCPUs (AMD EPYC), summing to 4 s.", "HSE06+SOC single point with band energies, 2 runs (5 atoms, 5×5×5 k-mesh, light settings): 34 s (bands at 28 k-points) and 34 s (bands at 20 k-points) on 16 vCPUs (AMD EPYC).", "BoltzTraP2, band interpolation and Boltzmann transport (5 atoms, 7 bands, 106 irreducible k-points): 7 s on 4 vCPUs (AMD EPYC).", "BoltzTraP2, band interpolation and search for valleys (5 atoms, 7 bands, 106 irreducible k-points): 4 s on 4 vCPUs (AMD EPYC).", "Together these used 23 vCPU-minutes."]}}